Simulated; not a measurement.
{"formula": "Mg3ZnO4", "space_group": "Cm", "property": "Seebeck coefficient against doping and temperature", "of": {"carriers": "electrons"}, "method": {"name": "Boltzmann equation at a constant relaxation time, on r²SCAN's bands with spin–orbit coupling", "program": "The DFT code and BoltzTraP2 26.3.1"}, "notes": ["BoltzTraP2 interpolated the bands from 281 k-points that symmetry leaves distinct, and misses further points near the edges by about 1 meV.", "Each mass is that of one parabolic band with as many electrons and the same conductivity or Seebeck coefficient.", "The values without an axis are for grains of all orientations side by side. In so low a symmetry the axes are the conductivity's principal ones, which are found anew at each doping and temperature.", "While one sign of carrier conducts, the coefficient depends on how the relaxation time changes with energy, and not on its length. The second set of values has scattering in proportion to the density of states, which in doped crystals missed measurements by more, nearly always falling short, and sometimes had the wrong sign.", "The highest power factor is sought among the dopings of 10¹⁷ to 10²¹ per cm³ that give the coefficient the carriers' own sign, and leave the Fermi level within 0.5 eV of the gap.", "Doping only moves the Fermi level in the static crystal's bands, which is crude at 10²¹ per cm³. Phonon drag and polarons are left out, and whether the crystal can be so doped or so heated isn't calculated.", "The remaining notes are on the crystal's structure and ground state.", "The gap in r²SCAN is typically 20 to 30% too narrow, by our tests."], "caution": "Some of these results are doubtful; see the notes after them.", "values": {"net_doping_per_cm3": [1e+18, 1e+19, 1e+20, 1e+21], "seebeck_coefficient_microvolt_per_K": {"300 K": [-352, -168, -48, null], "600 K": [-443, -249, -91, null], "900 K": [-496, -301, -127, null]}, "seebeck_coefficient_with_scattering_by_density_of_states_microvolt_per_K": {"300 K": [-303, -128, -28, null], "600 K": [-393, -203, -58, null], "900 K": [-445, -251, -86, null]}, "seebeck_coefficient_by_axis_microvolt_per_K": {"best conducting": {"300 K": [-352, -168, -48, null], "600 K": [-443, -249, -91, null], "900 K": [-497, -301, -128, null]}, "second": {"300 K": [-352, -168, -47, null], "600 K": [-442, -249, -91, null], "900 K": [-496, -301, -127, null]}, "third": {"300 K": [-352, -168, -48, null], "600 K": [-443, -250, -91, null], "900 K": [-497, -301, -127, null]}}, "conductivity_over_relaxation_time_1e18_per_ohm_m_s": {"300 K": [0.083, 0.82, 7.6, null], "600 K": [0.08, 0.8, 7.5, null], "900 K": [0.078, 0.77, 7.3, null]}, "conductivity_over_relaxation_time_by_axis_1e18_per_ohm_m_s": {"best conducting": {"300 K": [0.084, 0.83, 7.7, null], "600 K": [0.081, 0.81, 7.6, null], "900 K": [0.079, 0.78, 7.5, null]}, "second": {"300 K": [0.083, 0.82, 7.6, null], "600 K": [0.08, 0.8, 7.5, null], "900 K": [0.078, 0.77, 7.3, null]}, "third": {"300 K": [0.081, 0.81, 7.5, null], "600 K": [0.079, 0.78, 7.4, null], "900 K": [0.076, 0.76, 7.2, null]}}, "fermi_level_above_the_conduction_band_bottom_eV": {"300 K": [-0.04, 0.04, 0.22, null], "600 K": [-0.13, 0.0, 0.21, null], "900 K": [-0.25, -0.07, 0.19, null]}, "conductivity_mass_in_electron_masses": {"300 K": [0.34, 0.34, 0.37, null], "600 K": [0.35, 0.35, 0.38, null], "900 K": [0.36, 0.36, 0.38, null]}, "seebeck_mass_in_electron_masses": {"300 K": [0.33, 0.33, 0.34, null], "600 K": [0.34, 0.34, 0.35, null], "900 K": [0.34, 0.34, 0.35, null]}, "highest_power_factor_over_relaxation_time_1e10_W_per_m_K2_s": {"300 K": 2.4, "600 K": 6.6, "900 K": 12}, "doping_at_that_power_factor_per_cm3": {"300 K": 2e+19, "600 K": 5e+19, "900 K": 9e+19}, "seebeck_coefficient_at_that_power_factor_microvolt_per_K": {"300 K": -131, "600 K": -133, "900 K": -135}, "gap_of_these_bands_eV": 3.21}, "structure": {"cell": {"a": 11.656, "b": 3.274, "c": 5.655, "beta": 119}, "sites": [["Mg", "2a", 0, 0, 0], ["Mg", "2a", 0.2488, 0, 0.915], ["Mg", "2a", 0.498, 0, 0.5028], ["Zn", "2a", 0.7461, 0, 0.4172], ["O", "2a", 0.0554, 0, 0.723], ["O", "2a", 0.3032, 0, 0.3046], ["O", "2a", 0.5503, 0, 0.2197], ["O", "2a", 0.8053, 0, 0.8086]], "relaxed_in": "r²SCAN", "starting_structure": "an ordered model of a disordered alloy, made by putting other elements into a structure from the Materials Project or the Crystallography Open Database and relaxing it with the learned potential PET-OMat"}, "ground_state": {"method": "r²SCAN", "program": "dft", "energy_above_hull_meV_per_atom": 82, "magnetic_order": "none"}, "notes_on_the_results": {"notes": ["The bands have a gap of 3.21 eV, against a gap of 3.21 eV without spin–orbit coupling.", "Within 0.3 eV of their bottom, the conduction bands have minima at Γ (one valley).", "A null Seebeck coefficient at one doping is where the Fermi level would lie over 0.5 eV beyond the gap, which wasn't calculated.", "The remaining notes are on the crystal's structure and ground state.", "Another structure of this formula, one from the Materials Project in space group Pm-3m, lies 60 meV per atom below the crystal."], "on_the_method": {"known_error": "In our only tests with gaps over 1 eV in r²SCAN, on three oxides and TiCoSb, whose gaps reach 2.2 eV, it fell short of all 14 measured coefficients, typically by a third."}}, "run_times": {"this_property": ["r²SCAN+SOC single point with band energies, 3 runs (8 atoms, 96 k-points): from 6 s (bands at 48 k-points) to 14 s (bands at 112 k-points) on 16 vCPUs (AMD EPYC), summing to 32 s.", "BoltzTraP2, band interpolation and Boltzmann transport (8 atoms, 16 bands, 281 irreducible k-points): 18 s on 4 vCPUs (AMD EPYC).", "BoltzTraP2, band interpolation and search for valleys (8 atoms, 16 bands, 281 irreducible k-points): 8 s on 4 vCPUs (AMD EPYC).", "Together these used 10 vCPU-minutes."]}}